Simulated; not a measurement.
{"formula": "Ca2AgCuF8", "space_group": "P-1", "property": "lattice thermal conductivity", "of": {"temperature_K": 600}, "method": {"name": "the phonons' Boltzmann equation with three-phonon, four-phonon and isotope scattering but none by spins, and wave-like tunnelling between branches, on forces from r²SCAN", "program": "The DFT code, phono3py 4.13 and FourPhonon 1.3, with our own scripts for the force constants", "known_error": "In our tests near 300 K, some in PBEsol, crystals that were too anharmonic for this method or had imaginary modes came out at 0.3 to 4 times the measured value."}, "notes": ["Ag and Cu are ordered here on sites with like surroundings, over which a real sample may mix them at random. The conductivity is the ordered model's. Scattering by disorder is left out, so the disordered alloy's may be several times lower, above all where it mixes unlike masses.", "The forces are those of the ferrimagnetic state that was calculated, at 0 K. Heat that the spins carry is left out, and so is their scattering of phonons. That scattering would lower the lattice's part, above all where the spins are disordered. In our test at 300 K, MnF₂, MnO and MnTe, and NiO and Fe₂O₃ with a U, came out at 0.7 to 1.4 times their measured conductivities, but Cr₂O₃ at 3.4 times.", "An element's sites are numbered in the order in which the structure lists them.", "Wavevectors q are in the reciprocal axes of the conventional cell.", "The remaining notes are on the crystal's structure and ground state.", "r²SCAN can choose the wrong magnetic order, or give one to a crystal that really has none."], "caution": "Some of these results are doubtful; see the notes after them.", "values": {"conductivity_W_per_m_K": null}, "structure": {"cell": {"a": 3.907, "b": 5.327, "c": 7.8, "alpha": 82.27, "beta": 88.85, "gamma": 82.08}, "sites": [["Ag", "1a", 0, 0, 0], ["Ca", "2i", 0.4966, 0.4894, 0.2556], ["Cu", "1b", 0, 0, 0.5], ["F", "2i", 0.0534, 0.2706, 0.7796], ["F", "2i", 0.0581, 0.2232, 0.2948], ["F", "2i", 0.4041, 0.7608, 0.4714], ["F", "2i", 0.449, 0.7467, 0.9739]], "relaxed_in": "r²SCAN", "starting_structure": "a calculated one from the Alexandria database"}, "ground_state": {"method": "r²SCAN", "program": "dft", "energy_above_hull_meV_per_atom": 37, "magnetic_order": "ferrimagnetic"}, "notes_on_the_results": {"notes": ["Those differ slightly, which adds to the error of any difference between the runs, and can by itself fail a check.", "The conductivity isn't settled, since in displacements as large as thermal motion's at 600 K the cubic forces are 30.1% of the harmonic ones, and we trust force constants of the lattice at rest only up to 30%. The fitted force constants give no imaginary phonon.", "Its phonons' widths are on average 10.8% of their frequencies, where we trust this perturbation theory only up to 8%. The solution itself came to 1.67 W/(m K), as a mean over directions. That and the figures below may be far off, and count as no values. In our tests, crystals that were too anharmonic mostly came out at 0.4 to 0.9 times their measured conductivities, but CuI at 4 times. The force constants were fitted to the forces in 142 randomly displaced supercells, with Born charges found by perturbation theory with PBEsol+U, on the crystal as relaxed in that, with a U of 5 eV on Ag and 7 eV on Cu.", "By direction, the solution came to 1.60 W/(m K) along a, 1.66 along b and 1.60 along c, and its principal values are 1.23, 1.73 and 2.06. The lowest lies 46° from b.", "The heat capacity is 3.01 MJ/(m³ K). In displacements as large as classical thermal motion's, the cubic forces are 30% of the harmonic ones. The strongest bonds set that figure, which says little of a loosely held atom. Over all the modes, most of which carry little heat, the phonons' widths are on average 10.8% of their frequencies. Four-phonon collisions make 19% of the scattering of those that carry the heat.", "Half of the heat is carried by phonons below 55 cm⁻¹, and nine tenths below 233, in a spectrum that reaches 535. Half is carried by free paths of over 6.2 nm, in modes that hold 0.77% of the heat capacity. Half is carried by phonons that are faster than 2.6 km/s, and half by those that live longer than 2.3 ps. These medians follow whichever modes still carry the heat, so more scattering can raise them.", "By frequency, in steps of 50 cm⁻¹ from zero, the shares of the heat are 47, 26, 10, 5, 4, 2 and 2%, with 4% above 350. By branch, counted from the lowest at each wavevector, the first 6 carry 21, 29, 17, 3, 3 and 2%, and the other 30 together 24%.", "These are the 8 modes with the largest shares of the heat on this mesh of 819 wavevectors, each with its number of equivalent wavevectors, its frequency, speed and lifetime, and their joint share: branch 2 at q = (0, 0, 1/7), ×2, 21 cm⁻¹, 3.4 km/s, 24 ps, 2.9%; branch 3 at q = (0, 1/9, 0), ×2, 40 cm⁻¹, 5.7 km/s, 6.9 ps, 2.7%; branch 2 at q = (1/13, 0, 0), ×2, 22 cm⁻¹, 3.4 km/s, 17 ps, 2.2%; branch 1 at q = (0, 0, 1/7), ×2, 18 cm⁻¹, 2.9 km/s, 20 ps, 1.7%; branch 3 at q = (0, 0, 1/7), ×2, 29 cm⁻¹, 4.6 km/s, 6.9 ps, 1.5%; branch 3 at q = (1/13, 0, 0), ×2, 31 cm⁻¹, 4.5 km/s, 6.4 ps, 1.5%; branch 1 at q = (1/13, 0, 0), ×2, 18 cm⁻¹, 2.7 km/s, 17 ps, 1.4%; branch 2 at q = (0, 1/9, 1/7), ×2, 25 cm⁻¹, 3.0 km/s, 13 ps, 1.3%. The modes nearest Γ also stand for the longer waves that the mesh misses, so their shares, and those of the lowest frequencies, depend on the mesh. The four-phonon rates are sampled at random, so the lifetime and share of a mode that is scattered mostly that way can be far off.", "It would be 16% higher without four-phonon scattering, the same with one isotope of each element, and the same by relaxation times, which treat every collision as resisting the flow. Tunnelling between modes gives 39% of it, or 0.65 W/(m K), which is left out of the shares of the heat above. Our own correction for the longest sound waves, which phono3py's mesh samples poorly, gives 8% of the conductivity. In grains of 100 nm, whose walls scatter every phonon, it is 1.53 W/(m K), or 92% as much. That includes 0.65 W/(m K) of tunnelling, which was calculated again with the walls' scattering added to the modes' widths. Of the heat in those grains, tunnelling aside, half is carried below 59 cm⁻¹ and nine tenths below 252, and the lowest three branches carry 63%. With tunnelling, the conductivity within such a grain is 1.48 W/(m K) along a, 1.52 along b and 1.46 along c. Tunnelling isn't calculated again for the mean values without four-phonon scattering and with one isotope of each element, but is held at 0.65 W/(m K).", "By the fitted force constants, the lowest optical mode at Γ is 86 cm⁻¹, with 55% of its kinetic energy on Ag and 35% on Cu; and the lowest mode of the waves that double the cell, at q = (1/2, 0, 0), is 23 cm⁻¹, with 53% of its kinetic energy on F (17% on F3 and 14% on F1), 24% on Ag and 22% on Cu. Under 40 cm⁻¹ the fit can be off by tens of cm⁻¹, and can hide a weak instability. A mode can be low because its atoms are heavy, so these shares needn't show which atom is held most loosely.", "At 600 K its phonons are strongly damped. Heat then also shifts their frequencies, which is left out, and can change the value by a third or more.", "A separate calculation of its harmonic spectrum, by frozen waves, found no imaginary mode at its own wavevectors.", "The remaining notes are on the crystal's structure and ground state.", "Without a U, the gap in r²SCAN of a compound with moments on an open d shell can be several times too narrow."]}, "run_times": {"this_property": ["Drawing of randomly displaced supercells: 2 s on 4 vCPUs (AMD EPYC).", "r²SCAN single point, 125 runs (spin-polarised): from 11 s (36 atoms, 12 k-points) to 63 s (36 atoms, 36 k-points) on 16 vCPUs, summing to 52 min.", "r²SCAN single point, 21 runs (spin-polarised): from 37 s (48 atoms, 2×2×2 k-mesh) to 1.7 min (60 atoms, 2×2×2 k-mesh) on 16 vCPUs, summing to 25 min.", "PBEsol+U single point, 4 runs (12 atoms, spin-polarised): from 9 s (36 k-points, light settings) to 18 s (72 k-points) on 4 vCPUs (AMD EPYC), summing to 52 s.", "PBEsol+U single point (12 atoms, 240 k-points, spin-polarised): 16 s on 16 vCPUs (AMD EPYC).", "PBEsol+U search for the lowest filling of the orbitals, 2 runs (12 atoms, 18 k-points, spin-polarised, light settings): 8 to 10 s each on 4 vCPUs (AMD EPYC).", "PBEsol+U relaxation (12 atoms, 72 k-points, spin-polarised, 5 steps): 14 s on 16 vCPUs (AMD EPYC).", "PBEsol+U single point with band energies, 3 runs (12 atoms, 240 k-points, spin-polarised): from 14 s (bands at 15 k-points) to 25 s (bands at 241 k-points) on 16 vCPUs (AMD EPYC), summing to 57 s.", "PBEsol+U DFPT permittivity and Born charges with their ground state (12 atoms, 105 k-points, further k-points of its own for the field's response, spin-polarised): 59 s on 16 vCPUs (AMD EPYC).", "phono3py and FourPhonon, phonon Boltzmann transport with three-phonon scattering and randomly sampled four-phonon processes, after a fit of force constants to given forces (12 atoms, 819 three-phonon q-points): 13 min on 16 vCPUs (AMD EPYC).", "Together these used 25 vCPU-hours."]}}